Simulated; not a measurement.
{"formula": "BaCo2Ge2", "space_group": "I4/mmm", "property": "pair of antisites", "of": {"defect": "Co and Ge on each other's sites", "ends_as": "another defect, in which an exchanged atom lies far from the site that it was given", "charge": 0}, "method": {"name": "r²SCAN supercell, relaxed in a fixed cell", "program": "dft", "known_error": "It wasn't checked against measurement; in our tests larger cells changed it by up to 0.52 eV, and may change it by more where the two atoms aren't neighbours or leave their sites."}, "notes": ["Two nearby atoms of unlike elements, from among Ba, Co and Ge, were exchanged in an antiferromagnetic supercell of 60 atoms that repeats every 11.7 Å, and all atoms were relaxed in the fixed cell.", "The remaining notes are on the crystal's structure and ground state.", "r²SCAN puts the magnetic metals Cr, Fe and Co too low in energy beside many of their compounds, so one that has been made can seem unstable, most of all where that element is among its competing phases.", "r²SCAN can give a metal moments that are too large, or that the real one lacks, and can choose the wrong order."], "caution": "The crystal's structure or ground state is in some doubt; see the notes after the results.", "values": {"energy_to_exchange_two_nearby_atoms_eV": 2.53}, "structure": {"cell": {"a": 4.107, "c": 11.963}, "sites": [["Ba", "2a", 0, 0, 0], ["Co", "4d", 0, 0.5, 0.25], ["Ge", "4e", 0, 0, 0.3439]], "relaxed_in": "r²SCAN", "starting_structure": "a calculated one from the Materials Project"}, "ground_state": {"method": "r²SCAN", "program": "dft", "energy_above_hull_meV_per_atom": 53, "magnetic_order": "antiferromagnetic"}, "notes_on_the_results": {"notes": ["The cheapest pair that stays exchanged is Co–Ge (2.34 Å), whose exchange takes 2.53 eV.", "The exchanged Ge ends 1.2 Å from the site that it was given, so the energy is that of what the swap turns into, and not of a plain pair of antisites. The distances that shorten by 0.4 Å or more, to under 3.6 Å, are 2 Ba–Co from 3.45 to 2.95 Å, 2 Co–Ge from 2.90 to 2.34 Å, 1 Co–Ge from 3.74 to 2.50 Å and 1 Co–Ge from 4.11 to 2.67 Å. In all, 1 Ge and 1 Co move by 1.1 to 1.2 Å.", "The exchanged atoms' moments: Co +1.6 μB, against −1.3 on its own site. Each is counted in a sphere whose size follows the atom's shortest bond, so part of a change can come from that. It has a net moment of 2.96 μB.", "A learned potential (PET-OMat) finds that Co–Ge (2.34 Å) goes back, so DFT started that pair from the undistorted crystal. Also relaxed: Co–Ge (5.27 Å), 0.86 eV higher; Co–Ge (4.71 Å), 0.93 eV higher; Co–Ge (4.75 Å), 0.98 eV higher; Ba–Ge (3.47 Å), 1.82 eV higher. Part of that comparison is only on the relaxation's coarser k-points. Ba–Co (3.63 Å) and Ba–Ge (3.44 Å) don't count, since on relaxing one of the two atoms goes back to its own site. Further pairs were relaxed only with that potential, which puts Ba–Co (5.46 Å), Ba–Co (5.50 Å) and Ba–Ge (4.11 Å) higher, though it can misrank them.", "The remaining notes are on the crystal's structure and ground state.", "In its magnetic order, a distortion strains the crystal by up to 0.6%, which is averaged out in the structure that is given."]}, "run_times": {"this_property": ["The learned potential PET-OMat, relaxations of a supercell with an antisite pair, 2 runs (60 atoms): 37 s (4 defect positions) and 62 s (6 defect positions) on 16 vCPUs (AMD EPYC).", "r²SCAN relaxation in a fixed cell, 10 runs (60 atoms, 16 k-points, spin-polarised): from 2.9 min (4 steps) to 19 min (21 steps) on 16 vCPUs (AMD EPYC), summing to 80 min.", "r²SCAN single point, 10 runs (spin-polarised): from 27 s (10 atoms, 750 k-points) to 22 min (60 atoms, 5×5×5 k-mesh) on 16 vCPUs (AMD EPYC), summing to 99 min.", "r²SCAN single point (10 atoms, 96 k-points, spin-polarised): 22 s on 4 vCPUs (AMD EPYC).", "Together these used 48 vCPU-hours.", "Its runs, timed or not, include those on the perfect crystal."]}}